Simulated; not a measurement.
{"formula": "SrMnF6", "space_group": "P-31c", "property": "altermagnetism and spin splitting", "method": {"name": "r²SCAN+U (U = 1.7 eV on Mn)", "program": "dft", "known_error": "Its classing of a given order agreed with a second analysis for all 137 antiferromagnets in our tests, and r²SCAN overstated the largest splitting by 40% in the one metal that we set against photoemission (Yang et al., arXiv:2405.12575)."}, "notes": ["These values belong to the calculated collinear order, which may well not be the real one, and another order would have others.", "In the calculated order, spins are opposed in all of the Mn–Mn pairs at 4.91 Å and in none at 5.22 Å. The real crystal's pattern can be another.", "The remaining notes are on the crystal's structure and ground state.", "In our tests on five chlorides and bromides, the gap in r²SCAN with a U was up to 1.5 eV too narrow. We have tested no fluoride, whose gap may be several eV too narrow.", "r²SCAN+U can choose the wrong magnetic order, or give one to a crystal that really has none."], "caution": "Some of these results are doubtful; see the notes after them.", "values": {"is_altermagnet": true, "largest_spin_moment_within_a_sphere_μB": 2.5, "wave_type": "g", "mean_splitting_in_the_top_1_eV_of_filled_states_eV": 0.006, "mean_splitting_in_the_bottom_1_eV_of_empty_states_eV": 0.002, "largest_splitting_in_those_filled_states_eV": 0.058, "is_clearly_below_other_sorts_of_order": false, "best_other_order_less_best_altermagnet_meV_per_magnetic_atom": 0.0}, "structure": {"cell": {"a": 5.219, "c": 9.823}, "sites": [["Sr", "2c", "1/3", "2/3", 0.25], ["Mn", "2b", 0, 0, 0], ["F", "12i", 0.0308, 0.2961, 0.6072]], "relaxed_in": "r²SCAN+U (U = 1.7 eV on Mn)", "starting_structure": "a calculated one from the Alexandria database"}, "ground_state": {"method": "r²SCAN+U", "program": "dft", "energy_above_hull_meV_per_atom": 31, "magnetic_order": "antiferromagnetic", "kind_of_order_is_decided_in_this_method": false}, "notes_on_the_results": {"notes": ["It is an altermagnet, of g-wave type. No translation or inversion takes one spin's atoms to the other's, but a twofold rotation does. So the two spins' bands are split, with a sign that changes across four surfaces through Γ. Of the orders that were searched, the best that isn't an altermagnet lies within 0.5 meV per Mn of it, which is too close to rank. That compares the best order of each sort on the structure and k-points of the search's rougher runs, and so leaves out what each gains by relaxing. An order that alternates from cell to cell is no altermagnet. For each of the 3 distinct ways to double the cell, the one that is most like this order was also run, with no atom moved from this order's own relaxed structure. The lowest of those, which alternates across the (100) planes, lies within 0.5 meV per Mn of it, which is too close to rank. The energy that is given for the best other order counts the lowest of the doubled cells too.", "The splittings leave out spin–orbit coupling, and are between each band and the same band of the other spin at its k-point. A mean splitting is over a mesh of 1,009 k-points that is skewed to keep off the planes where symmetry allows no splitting. The largest splitting found in the top 1 eV of the filled states is 0.058 eV, between −1.00 and −0.94 eV from the valence top, at a point near k = (0.47, −0.16, 0.46). Bands are paired in order of energy, which understates a splitting where they cross. Here k is in the reciprocal axes of the conventional cell.", "The remaining notes are on the crystal's structure and ground state.", "The crystal lies 31 meV per atom above another structure of this formula, one built by analogy with a form of SrCrF₆, in space group R-3m.", "The magnetic order is undecided, since the lowest states are too close to rank with confidence.", "The gap depends on the order: in r²SCAN+U and on the same k-points, another state, with a net moment of 3.0 μB per formula unit, has a gap that is 0.19 eV narrower."]}, "run_times": {"this_property": ["r²SCAN+U single point with band energies, 2 runs (16 atoms, 196 k-points, bands at 252 k-points, spin-polarised): 24 to 26 s each on 16 vCPUs (AMD EPYC).", "r²SCAN+U single point (16 atoms, 96 k-points, spin-polarised): 15 s on 4 vCPUs (AMD EPYC).", "r²SCAN+U single point, 3 runs (32 atoms, 48 k-points, spin-polarised): 14 to 23 s each on 16 vCPUs (AMD EPYC), summing to 56 s.", "Together these used 29 vCPU-minutes."]}}